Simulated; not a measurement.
{"formula": "Ba2Ta3WO12", "space_group": "R-3m", "property": "effective masses", "method": {"name": "r²SCAN+U without spin–orbit coupling or phonons, as the bare bands' conductivity masses, averaged over each edge's carriers at 300 K", "program": "The DFT code and BoltzTraP2 26.3.1"}, "notes": ["A carrier's mass is the harmonic mean over directions.", "The distance to the next band is the least at one k-point, among the states within 0.1 eV of the edge.", "Spin–orbit coupling on its heavy atoms can change the masses markedly.", "The moments are held in their order, which a real crystal may have lost at 300 K. Another order, even of nearly the same energy, can halve or double a heavy mass.", "These masses can depend strongly on the U, and with the same U two codes differed by a quarter in one of our tests. Real carriers in such a crystal may hop as small polarons, which are left out.", "The remaining notes are on the crystal's structure and ground state.", "The gap in r²SCAN+U may be too narrow, but a U on Mo or W can also open a gap in a crystal that is really a metal.", "The magnetic orders were compared without spin–orbit coupling, which is strong on W, and can change which is lowest.", "r²SCAN+U can choose the wrong magnetic order, or give one to a crystal that really has none.", "A U can give moments to a compound with one d electron that really has none, as it does the metal SrVO₃, and VO₂, whose ions really pair."], "caution": "Some of these results are doubtful; see the notes after them.", "values": {"electron_mass_mₑ": 2.5, "electron_masses_by_direction_mₑ": {"in the ab plane": 3.7, "along c": 1.5}, "electron_density_of_states_mass_mₑ": 3.0, "effective_density_of_conduction_states_at_300_K_per_cm3": 1.3e+20, "distance_to_the_next_conduction_band_of_its_spin_eV": 0.0, "hole_mass_mₑ": 19, "hole_masses_by_direction_mₑ": {"in the ab plane": 16, "along c": 30}, "hole_density_of_states_mass_mₑ": 18, "effective_density_of_valence_states_at_300_K_per_cm3": 1.8e+21, "distance_to_the_next_valence_band_of_its_spin_eV": 2.06}, "structure": {"cell": {"a": 7.41, "c": 17.745}, "sites": [["Ba", "6c", 0, 0, 0.3284], ["Ta", "9d", 0.5, 0, 0.5], ["W", "3a", 0, 0, 0], ["O", "18h", 0.1229, 0.8771, 0.193], ["O", "18h", 0.1297, 0.8703, 0.9414]], "relaxed_in": "r²SCAN+U (U = 3 eV on W)", "starting_structure": "a calculated one from the Alexandria database"}, "ground_state": {"method": "r²SCAN+U", "program": "dft", "energy_above_hull_meV_per_atom": 107, "magnetic_order": "antiferromagnetic"}, "notes_on_the_results": {"notes": ["Two bands of one spin meet at the conduction bottom, to within 5 meV.", "The magnetic cell is twice as large as the crystal's primitive cell. That folds the bands, so the next band can be the same one, brought from another wavevector.", "The remaining notes are on the crystal's structure and ground state.", "The spins lie 7.3 Å or more apart and hardly couple, so they would be paramagnetic at all but the lowest temperatures.", "The ground state's band edges weren't searched for again with spin–orbit coupling, so its gap with that may be too wide."], "on_the_method": {"known_error": "We have no test on magnets or on bands as narrow as its holes', whose masses depend strongly on the functional and the U, and whose real carriers often hop as small polarons."}}, "run_times": {"this_property": ["r²SCAN+U single point with band energies, 6 runs (36 atoms, 98 k-points, spin-polarised): from 25 s (bands at 1 k-point) to 4.2 min (bands at 320 k-points) on 16 vCPUs (AMD EPYC), summing to 12 min.", "BoltzTraP2, band interpolation and Boltzmann transport (36 atoms, 10 bands, 165 irreducible k-points): 4 s on 4 vCPUs (AMD EPYC).", "Together these used 3.2 vCPU-hours."]}}